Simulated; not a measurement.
{"formula": "FePS", "space_group": "P2_1/c", "property": "infrared spectrum", "method": {"name": "r²SCAN, from the harmonic vibrations at Γ and the Born charges", "program": "dft", "known_error": "In our tests of r²SCAN on 200 measured infrared and Raman lines of 41 crystals, half of the frequencies were within 1.6% and nine in ten within 7%, soft ones worst, but no intensity was compared with a measurement."}, "notes": ["By symmetry, the optical modes are 9Ag + 9Bg, seen in Raman spectra alone; and 8Au + 7Bu, seen in infrared spectra alone.", "The lines are at their harmonic, transverse frequencies. Stability away from Γ wasn't calculated. Intensities are areas, averaged over directions and for a mole of the formula as it's written. A relative one has the largest as 100, and is null where symmetry forbids the line. Brackets give the direction of the field that is absorbed. Only the main shares of the kinetic energy are given. A line with no motion named may still stretch bonds."], "caution": "The crystal's structure or ground state is in some doubt; see the notes after the results.", "values": {"infrared_active_lines": 15, "strongest_line_cm-1": 378, "its_intensity_km_per_mol": 964, "total_intensity_km_per_mol": 3014, "highest_polar_longitudinal_frequency_cm-1": 508, "lines": [{"frequency_cm-1": 203, "symmetry": "Bg", "relative_intensity": null, "raman_active": true, "kinetic_energy": "S 36%, Fe 35%, P 28%"}, {"frequency_cm-1": 206, "symmetry": "Ag", "relative_intensity": null, "raman_active": true, "kinetic_energy": "P 36%, Fe 33%, S 31%"}, {"frequency_cm-1": 241, "symmetry": "Bg", "relative_intensity": null, "raman_active": true, "kinetic_energy": "Fe 51%, P 28%, S 21%"}, {"frequency_cm-1": 241, "symmetry": "Au (∥ b)", "relative_intensity": 0, "raman_active": false, "kinetic_energy": "Fe 60%, S 21%, P 19%"}, {"frequency_cm-1": 244, "symmetry": "Ag", "relative_intensity": null, "raman_active": true, "kinetic_energy": "Fe 55%, P 25%, S 21%"}, {"frequency_cm-1": 255, "symmetry": "Au (∥ b)", "relative_intensity": 0, "raman_active": false, "kinetic_energy": "Fe 47%, P 30%, S 23%"}, {"frequency_cm-1": 310, "symmetry": "Ag", "relative_intensity": null, "raman_active": true, "kinetic_energy": "S 57%, P 42%"}, {"frequency_cm-1": 312, "symmetry": "Bg", "relative_intensity": null, "raman_active": true, "kinetic_energy": "P 54%, Fe 32%"}, {"frequency_cm-1": 313, "symmetry": "Bu (⊥ b)", "relative_intensity": 0, "raman_active": false, "kinetic_energy": "Fe 96%"}, {"frequency_cm-1": 320, "symmetry": "Au (∥ b)", "relative_intensity": 3, "raman_active": false, "kinetic_energy": "Fe 38%, P 35%, S 27%"}, {"frequency_cm-1": 329, "symmetry": "Ag", "relative_intensity": null, "raman_active": true, "kinetic_energy": "Fe 62%, P 34%"}, {"frequency_cm-1": 339, "symmetry": "Au (∥ b)", "relative_intensity": 6, "raman_active": false, "kinetic_energy": "P 46%, Fe 37%, S 17%"}, {"frequency_cm-1": 340, "symmetry": "Ag", "relative_intensity": null, "raman_active": true, "kinetic_energy": "P 55%, Fe 42%"}, {"frequency_cm-1": 343, "symmetry": "Bg", "relative_intensity": null, "raman_active": true, "kinetic_energy": "S 48%, P 28%, Fe 23%"}, {"frequency_cm-1": 346, "symmetry": "Bu (⊥ b)", "relative_intensity": 27, "raman_active": false, "kinetic_energy": "P 52%, S 33%, Fe 15%"}, {"frequency_cm-1": 348, "symmetry": "Bg", "relative_intensity": null, "raman_active": true, "kinetic_energy": "Fe 61%, P 34%"}, {"frequency_cm-1": 350, "symmetry": "Bu (⊥ b)", "relative_intensity": 25, "raman_active": false, "kinetic_energy": "P 81%"}, {"frequency_cm-1": 364, "symmetry": "Au (∥ b)", "relative_intensity": 48, "raman_active": false, "kinetic_energy": "P 54%, Fe 30%, S 16%"}, {"frequency_cm-1": 367, "symmetry": "Ag", "relative_intensity": null, "raman_active": true, "kinetic_energy": "P 49%, Fe 44%"}, {"frequency_cm-1": 376, "symmetry": "Bg", "relative_intensity": null, "raman_active": true, "kinetic_energy": "Fe 55%, P 38%"}, {"frequency_cm-1": 378, "symmetry": "Bu (⊥ b)", "relative_intensity": 100, "raman_active": false, "kinetic_energy": "Fe 50%, S 31%, P 19%", "motion": "stretches Fe–S"}, {"frequency_cm-1": 385, "symmetry": "Bg", "relative_intensity": null, "raman_active": true, "kinetic_energy": "Fe 39%, P 38%, S 22%"}, {"frequency_cm-1": 389, "symmetry": "Ag", "relative_intensity": null, "raman_active": true, "kinetic_energy": "S 63%, P 26%", "motion": "stretches P–S"}, {"frequency_cm-1": 396, "symmetry": "Ag", "relative_intensity": null, "raman_active": true, "kinetic_energy": "Fe 40%, P 33%, S 28%"}, {"frequency_cm-1": 404, "symmetry": "Bu (⊥ b)", "relative_intensity": 31, "raman_active": false, "kinetic_energy": "P 50%, S 38%"}, {"frequency_cm-1": 406, "symmetry": "Au (∥ b)", "relative_intensity": 7, "raman_active": false, "kinetic_energy": "P 55%, S 36%"}, {"frequency_cm-1": 413, "symmetry": "Bu (⊥ b)", "relative_intensity": 5, "raman_active": false, "kinetic_energy": "S 62%, P 36%", "motion": "stretches P–S"}, {"frequency_cm-1": 414, "symmetry": "Au (∥ b)", "relative_intensity": 1, "raman_active": false, "kinetic_energy": "S 63%, P 33%", "motion": "stretches P–S"}, {"frequency_cm-1": 435, "symmetry": "Ag", "relative_intensity": null, "raman_active": true, "kinetic_energy": "S 86%", "motion": "stretches Fe–S"}, {"frequency_cm-1": 457, "symmetry": "Bg", "relative_intensity": null, "raman_active": true, "kinetic_energy": "S 61%, P 38%", "motion": "stretches P–S"}, {"frequency_cm-1": 469, "symmetry": "Bu (⊥ b)", "relative_intensity": 35, "raman_active": false, "kinetic_energy": "S 71%, Fe 22%", "motion": "stretches Fe–S"}, {"frequency_cm-1": 472, "symmetry": "Au (∥ b)", "relative_intensity": 23, "raman_active": false, "kinetic_energy": "S 70%, Fe 27%", "motion": "stretches Fe–S"}, {"frequency_cm-1": 482, "symmetry": "Bg", "relative_intensity": null, "raman_active": true, "kinetic_energy": "S 83%", "motion": "stretches Fe–S"}]}, "structure": {"cell": {"a": 5.5, "b": 5.489, "c": 5.544, "beta": 111.11}, "sites": [["Fe", "4e", 0.2235, 0.0008, 0.2075], ["P", "4e", 0.3524, 0.6264, 0.1266], ["S", "4e", 0.1596, 0.1255, 0.8162]], "relaxed_in": "r²SCAN", "starting_structure": "a calculated one from the Materials Project"}, "ground_state": {"method": "r²SCAN", "program": "dft", "energy_above_hull_meV_per_atom": 37, "magnetic_order": "none"}, "notes_on_the_results": {"notes": ["The Born charges, as means over directions and each element's atoms, are −5.43 for Fe, 3.21 for P and 2.22 for S.", "The remaining notes are on the crystal's structure and ground state.", "The crystal lies 37 meV per atom above another structure of this formula, one from our own calculations in space group P2_1/c too but with its atoms arranged differently.", "At its size, the gap in r²SCAN is typically 20 to 40% too narrow, by our tests, and can be under half the real one."]}, "run_times": {"this_property": ["r²SCAN DFPT Γ-point phonons, permittivity and Born charges with their ground state (12 atoms, 150 k-points, further k-points of its own for the field's response): 37 s on 16 vCPUs (AMD EPYC)."]}}